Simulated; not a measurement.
{"formula": "NpH2Br6", "space_group": "Pnnm", "property": "Mössbauer parameters", "of": {"nucleus": "237Np"}, "method": {"name": "r²SCAN+rVV10", "program": "dft", "known_error": "In our tests its isomer shifts missed 6 measured ones by 6 mm/s on average, of a range of 92."}, "notes": ["The parameters are for atoms at rest. They are calculated with harder PAW data than usual. Velocities are for the γ ray of 59.54 keV. The coupling is eQVzz, for the ground level's tabulated quadrupole moment Q of +3886 mb (Stone, IAEA, INDC(NDS)-0833, 2021).", "The isomer shift is against NpAl₂, from the density at the nucleus by a straight line that is fitted to the measured shifts of 6 sites. So few sites, of which only one is in a metal, make the known error itself unsure. The one of Np(VI) was missed by 16 mm/s when it was left out of the fit. We haven't compared this nucleus's calculated couplings with measured ones.", "Spin–orbit coupling is left out, which can move the gradients at and beside Np. In our tests it moved some heavy elements' by next to nothing, and Bi's in Bi₂Se₃ by over half.", "The gradients are those of the magnetic state, whose order, uneven filling of the orbitals or slight distortion can give a site a gradient or an asymmetry that the structure's symmetry forbids.", "The remaining notes are on the crystal's structure and ground state.", "A partly filled 5f shell has several states in r²SCAN, and a calculation can end in one that is up to 0.1 eV per atom above the lowest, with another gap and another ranking of the magnetic orders.", "The ground state's moments on neptunium are the spins alone, without the orbital moments that spin–orbit coupling brings. The real moments on neptunium, and their order, may be quite different, or they may vanish.", "r²SCAN puts the filled 5f levels of neptunium too high and the empty ones too low, so the real gap may be much wider than r²SCAN's, as it was by 1.5 to 2 eV in our tests of three dioxides.", "With spin–orbit coupling a gap in r²SCAN+rVV10 is usually too narrow, so it needn't be nearer the real one than the gap without.", "r²SCAN+rVV10 can choose the wrong magnetic order, or give one to a crystal that really has none."], "caution": "The crystal's structure or ground state is in some doubt; see the notes after the results.", "values": {"sites": {"Np": {"isomer_shift_mm_per_s": -1, "quadrupole_coupling_mm_per_s": null}}}, "structure": {"cell": {"a": 6.137, "b": 6.804, "c": 12.068}, "sites": [["Np", "2a", 0, 0, 0], ["H", "4f", 0, 0.5, 0.3387], ["Br", "4g", 0.2337, 0.3278, 0], ["Br", "8h", 0.2204, 0.3459, 0.3332]], "relaxed_in": "r²SCAN+rVV10", "starting_structure": "a calculated one from the Alexandria database"}, "ground_state": {"method": "r²SCAN+rVV10", "program": "dft", "energy_above_hull_meV_per_atom": 29, "magnetic_order": "antiferromagnetic"}, "notes_on_the_results": {"notes": ["At Np the calculation gives a quadrupole coupling eQVzz of −46.88 mm/s, from Vzz = −24.0 at 17° to its shortest bond (to Br) and η = 0.39, with Vzz in 10²¹ V/m².", "No quadrupole coupling is given as a value, since the f shell may be partly filled, and this calculation can't be relied on for which of its orbitals are filled.", "No hyperfine field is given, since at Np it usually comes mostly from the 5f electrons' orbital moment, which needs spin–orbit coupling.", "The remaining notes are on the crystal's structure and ground state.", "The crystal's relaxation began in space group P2_1/c with 18 atoms in the primitive cell, and ended within 0.03 Å of the higher symmetry of space group Pnnm.", "Started from a learned potential's guess instead, DFT relaxes the crystal into another form, with space group P2_1/c and 28.07 Å³ per atom, which is 5 meV per atom lower.", "In its magnetic order, a distortion shifts atoms by up to 0.08 Å, which is averaged out in the structure that is given."]}, "run_times": {"this_property": ["r²SCAN+rVV10 single point with electric field gradients (36 atoms, 48 k-points, spin-polarised, 800 eV cutoff): 8.2 min on 32 vCPUs (Intel Xeon)."]}}